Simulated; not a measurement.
{"material": "amorphous Ge₁₇Se₈₃", "family": "infrared chalcogenide glasses", "design": {"base": "Se", "second": "Ge", "second_percent": 17, "third": null, "third_percent": 0, "fourth": null, "fourth_percent": 0}, "nominal_atomic_percent": {"Ge": 17.0, "Se": 83.0}, "method": "One cell of this glass, which learned potentials quenched from the melt and DFT then relaxed. One cell's values scatter about the glass's. The melts were cooled under a load, which was chosen to bring six trial glasses near their measured densities. So fast a quench leaves more disorder than a real glass has, and the composition may really crystallise or unmix. VASP then calculated the cells in r²SCAN+rVV10 at one k-point, without spin. A cell counts as relaxed if no force is over 0.15 eV/Å. A learned potential proposes how the ions follow a strain or a field, and directions in which it slides are pinned. That can leave one cell's modulus a fifth too high. The moduli are Voigt's averages, an upper bound. Neighbours are counted within 0.4 Å of the sum of their covalent radii but not across four-membered rings, and their means are over the atoms. The mean bond length averages each kind of bond's median. The formation energy is from the elements' crystals and molecules, whose runs had their own cutoff and k-meshes, with no correction. The electrons' responses are plain r²SCAN's. The spectrum is of independent electrons on a finer mesh, with the empty bands raised by HSE06's shift. Tauc's line is fitted where α is 100,000 to 400,000 per cm. The index is at 1550 nm, from that spectrum alone. The index leaves out the defects' absorption, below the Tauc gap or under 0.25 eV in r²SCAN. A nearly gapless cell's index can be a fifth from the others'.", "check_against_measurements": {"summary": "Against measurements on chalcogenide films and glasses, this method's mean error, and its root-mean-square error in a change, were: density 3% low and 4% (32 cases, and 1 with no value); Young's modulus 14% low and 20% (32 cases); index 7% high and 11% (18 cases); dielectric constant κ 4% high and 24% (8 cases, and 2 with no value); Tauc gap 22% low and 29% (27 cases). Over amorphous materials of all sorts, they were 1% high and 2% for 50 bond lengths, and 1% high and 13% for 53 coordination numbers. Between like materials the Tauc gap did no better than predicting no change. There were too few cases to judge dielectric constant κ. No formation energy or thermal conductivity was compared.", "properties": {"density": {"bar": "met", "least_change_taken_as_resolved": "10%"}, "Young's modulus": {"bar": "missed, with an error in a change of 20%, against a bar of 13% and 44% for predicting no change", "least_change_taken_as_resolved": "22%"}, "refractive index": {"bar": "missed, with an error in a change of 11%, against a bar of 3.5% and 22% for predicting no change", "least_change_taken_as_resolved": "13%"}, "mean bond length": {"bar": "missed, with an error in a change of 2.7% among films, against a bar of 2% and 22% for predicting no change", "least_change_taken_as_resolved": "4%"}, "mean coordination number": {"bar": "missed, with an error in a change of 13% (15% among films), against a bar of 10% and 69% for predicting no change", "least_change_taken_as_resolved": "17%"}}, "failed": {"Tauc gap, between like materials": "an error in a change of 29%, against a bar of 9% and 24% for predicting no change"}}, "atoms_in_the_cell": {"Ge": 17, "Se": 83}, "density_g_per_cm3": 4.188, "youngs_modulus_gpa": 12.552, "mean_coordination": 2.34, "mean_bond_length_angstrom": 2.374, "formation_energy_ev_per_atom": -0.069, "bulk_modulus_gpa": 11.748, "shear_modulus_gpa": 4.747, "failures": [], "structure_from_the_learned_potential": {"cubic_cell_side_angstrom": 14.565, "positions_angstrom": {"Ge": [[0.479, 8.029, 2.186], [3.245, 1.899, 1.282], [13.946, 4.058, 6.621], [12.686, 4.63, 9.786], [2.818, 10.012, 8.214], [5.325, 0.137, 3.627], [14.421, 10.674, 6.867], [0.238, 5.482, 14.538], [9.741, 9.845, 10.528], [12.054, 1.165, 1.957], [11.751, 0.147, 12.9], [13.374, 14.037, 5.912], [5.795, 1.728, 6.656], [4.869, 7.397, 9.207], [10.091, 12.99, 0.739], [5.507, 3.192, 14.238], [9.437, 8.723, 13.378]], "Se": [[2.057, 10.308, 0.369], [11.087, 9.407, 0.393], [8.186, 7.262, 8.497], [11.253, 0.511, 6.318], [6.157, 6.808, 5.868], [1.85, 7.146, 0.451], [1.951, 10.581, 11.715], [9.679, 10.807, 1.653], [9.425, 5.743, 2.743], [10.505, 7.784, 11.454], [8.227, 5.3, 13.148], [13.115, 0.024, 10.932], [6.213, 13.116, 2.103], [11.193, 9.426, 6.451], [4.154, 2.474, 8.232], [14.155, 0.063, 2.485], [2.171, 11.724, 9.716], [5.225, 6.598, 3.74], [5.124, 12.194, 12.88], [4.186, 10.138, 12.405], [11.674, 5.905, 8.039], [14.144, 9.164, 8.72], [0.11, 3.697, 8.856], [13.463, 12.834, 3.862], [8.021, 1.56, 7.447], [1.561, 7.966, 8.282], [9.552, 14.495, 11.972], [7.867, 3.544, 0.03], [9.027, 6.772, 4.896], [8.422, 10.608, 12.348], [7.041, 11.45, 3.625], [3.755, 0.375, 9.167], [6.301, 12.761, 10.855], [8.441, 14.184, 14.017], [6.839, 6.881, 10.408], [11.485, 11.359, 9.984], [6.811, 1.948, 3.366], [10.221, 14.404, 2.655], [12.01, 3.072, 3.42], [1.766, 8.222, 4.17], [4.654, 6.132, 12.442], [2.663, 12.526, 0.792], [9.625, 9.04, 4.782], [1.157, 13.726, 14.056], [1.004, 2.007, 0.458], [0.637, 2.692, 5.156], [4.387, 6.026, 7.343], [5.718, 0.383, 10.566], [5.629, 3.29, 4.875], [8.415, 3.82, 7.962], [9.694, 3.548, 3.396], [4.901, 0.893, 14.46], [3.135, 6.864, 10.795], [4.645, 8.737, 2.956], [11.562, 3.992, 6.666], [0.747, 0.75, 6.452], [3.051, 0.693, 3.303], [9.039, 3.873, 10.226], [14.259, 6.233, 5.782], [7.725, 7.347, 14.308], [6.751, 9.576, 2.274], [4.09, 4.118, 1.336], [5.116, 9.639, 8.416], [10.095, 13.059, 6.707], [5.356, 14.057, 5.908], [9.932, 12.9, 9.04], [0.459, 1.272, 11.529], [13.677, 12.684, 7.82], [0.427, 3.915, 1.731], [12.646, 6.482, 0.183], [11.153, 2.868, 10.398], [14.528, 10.231, 1.517], [11.967, 2.075, 14.299], [2.179, 14.357, 11.938], [2.11, 11.017, 6.172], [13.465, 6.17, 11.469], [4.776, 3.779, 12.055], [1.808, 5.961, 4.69], [12.089, 12.714, 14.102], [13.141, 9.817, 5.072], [8.576, 9.581, 8.447], [13.075, 6.707, 2.504], [0.609, 4.746, 12.322]]}}, "structure_relaxed_by_dft": {"cubic_cell_side_angstrom": 14.562, "positions_angstrom": {"Ge": [[0.436, 8.026, 2.147], [3.267, 1.92, 1.178], [13.927, 4.033, 6.629], [12.599, 4.599, 9.769], [2.755, 9.969, 8.221], [5.337, 0.186, 3.57], [14.364, 10.618, 6.861], [0.17, 5.458, 14.524], [9.734, 9.935, 10.599], [12.108, 1.13, 1.967], [11.787, 0.163, 12.89], [13.343, 13.978, 5.869], [5.759, 1.802, 6.595], [4.851, 7.415, 9.232], [10.141, 12.978, 0.74], [5.561, 3.199, 14.145], [9.464, 8.744, 13.438]], "Se": [[2.079, 10.266, 0.403], [11.143, 9.385, 0.454], [8.269, 7.463, 8.473], [11.203, 0.448, 6.249], [6.03, 6.809, 5.908], [1.777, 7.166, 0.376], [1.993, 10.564, 11.755], [9.758, 10.8, 1.706], [9.356, 5.631, 2.769], [10.413, 7.802, 11.438], [8.267, 5.376, 13.141], [13.149, 0.096, 10.913], [6.29, 13.117, 2.119], [11.118, 9.462, 6.382], [4.203, 2.49, 8.279], [14.202, 0.042, 2.507], [2.143, 11.695, 9.728], [5.206, 6.585, 3.738], [5.089, 12.255, 12.937], [4.233, 10.161, 12.416], [11.597, 5.868, 8.006], [14.087, 9.143, 8.742], [0.04, 3.649, 8.892], [13.486, 12.764, 3.828], [8.03, 1.662, 7.276], [1.508, 7.926, 8.318], [9.573, 14.47, 11.987], [7.911, 3.579, 14.553], [8.994, 6.662, 4.916], [8.495, 10.694, 12.494], [6.985, 11.467, 3.71], [3.937, 0.363, 9.196], [6.35, 12.742, 10.924], [8.501, 14.243, 14.053], [6.894, 6.907, 10.334], [11.524, 11.4, 10.048], [6.736, 2.073, 3.287], [10.277, 14.372, 2.674], [12.053, 3.015, 3.455], [1.746, 8.172, 4.132], [4.817, 6.136, 12.421], [2.719, 12.477, 0.876], [9.502, 8.954, 4.798], [1.27, 13.71, 14.109], [1.007, 2.029, 0.391], [0.648, 2.682, 5.17], [4.248, 6.069, 7.374], [5.933, 0.394, 10.564], [5.476, 3.341, 4.8], [8.385, 3.895, 7.918], [9.718, 3.444, 3.421], [4.976, 0.901, 14.405], [3.187, 6.91, 10.901], [4.629, 8.709, 2.895], [11.539, 3.951, 6.632], [0.697, 0.707, 6.441], [3.053, 0.734, 3.216], [8.948, 3.836, 10.198], [14.218, 6.232, 5.825], [7.74, 7.373, 14.381], [6.765, 9.58, 2.344], [4.055, 4.175, 1.155], [5.071, 9.652, 8.429], [10.076, 13.024, 6.749], [5.392, 14.108, 5.857], [9.983, 12.963, 9.114], [0.565, 1.221, 11.562], [13.621, 12.648, 7.806], [0.52, 3.916, 1.725], [12.551, 6.383, 0.212], [11.06, 2.822, 10.358], [14.5, 10.246, 1.497], [11.994, 2.065, 14.308], [2.25, 14.256, 11.944], [2.05, 10.974, 6.166], [13.356, 6.11, 11.495], [4.985, 3.81, 11.919], [1.741, 5.914, 4.683], [12.141, 12.722, 14.097], [13.089, 9.791, 5.031], [8.471, 9.797, 8.562], [13.065, 6.679, 2.524], [0.517, 4.676, 12.31]]}}, "run_times": ["melt and quench on a learned NEP in LAMMPS, and an anneal on PET-MAD-S 1.6, 6 runs (100 atoms): 714 to 1,225 s each on 4 vCPUs (AMD EPYC, Intel Xeon).", "r²SCAN+rVV10 relaxation in VASP, 6 runs (100 atoms): 388 to 1,290 s each on 16 vCPUs (AMD EPYC, Intel Xeon).", "r²SCAN response to a field in VASP, 4 runs (100 atoms): 1,010 to 2,191 s each on 16 vCPUs (AMD EPYC, Intel Xeon).", "r²SCAN+rVV10 force constants in VASP, 4 runs (100 atoms): 502 to 687 s each on 16 vCPUs (AMD EPYC, Intel Xeon).", "r²SCAN+rVV10 elastic constants in VASP, 6 runs (100 atoms): 728 to 1,919 s each on 16 vCPUs (AMD EPYC, Intel Xeon).", "HSE06 levels in VASP, 4 runs (100 atoms): 165 to 263 s each on 16 vCPUs (AMD EPYC, Intel Xeon).", "r²SCAN optical spectrum in VASP, 4 runs (100 atoms): 446 to 645 s each on 16 vCPUs (AMD EPYC, Intel Xeon)."]}